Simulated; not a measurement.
{"formula": "TmIrSn", "space_group": "P-62m", "property": "optical response and colour of a metal", "method": {"name": "r²SCAN", "program": "our DFT code", "known_error": "In our tests on 21 metals, its reflectance near 633 nm missed the measured one by 4 percentage points in the median, but by 19 to 28 in copper, TiN and AuAl₂, and in an earlier test by 38 in VN."}, "notes": ["The spectrum is that of independent particles, without local fields or spin–orbit coupling. The free electrons' damping isn't calculated, but taken as 0.1 eV. The transitions between bands are smeared by 0.1 eV, and their lifetimes, which would smooth peaks and dips, are left out.", "A reflectance is a flat surface's at normal incidence, and the colour is that of its mirror reflection in daylight. They and ε are means over polarisations. The film is free-standing and has that mean ε, and the sunlight is AM1.5G. The sphere is far smaller than the wavelength, and a value for a range is a mean over photon energy. The dip is the lowest clear local minimum from 390 to 750 nm, and its place is only rough.", "The 4f electrons of Tm are held in the core, so every transition from or to them is missing.", "The lowest plasmon is taken as the first energy at which ε₁ rises through zero with an ε₂ under 2, or under 5 if that zero is sharp. The strongest peak of energy loss can lie far higher. Over 8 eV ε₁ often grazes zero, so the plasmon can be many eV wide, and another zero could have counted. Its energy hasn't been tested against measurement.", "The remaining notes are on the crystal's structure and ground state.", "Tm is calculated as trivalent, with its 4f electrons held in the core, so their moment and levels are left out. Its PAW file is pslibrary's, regenerated with an added f projector that was set by agreement with VASP.", "The ground state's values with spin–orbit coupling are our DFT code's without it, plus the changes that VASP finds in r²SCAN, since our DFT code can't add it with our PAW files that hold 4f electrons in the core."], "caution": "The crystal's structure or ground state is in some doubt; see the notes after the results.", "values": {"unscreened_plasma_energy_of_free_electrons_eV": 3.72, "least_unscreened_plasma_energy_over_polarisations_eV": 2.97, "polarisation_of_plasmon_and_onset": "along c", "lowest_plasmon_eV": 15.95, "interband_onset_eV": null, "reflectance_percent": {"450 nm": 48, "550 nm": 41, "633 nm": 38, "650 nm": 39}, "permittivity_at_633_nm": {"ε1": 6.4, "ε2": 11}, "dip_in_reflectance": {"wavelength_nm": 630, "reflectance_percent": 38}, "interband_ε2": {"0.5 eV": 58, "0.75 eV": 26, "1 eV": 16, "1.25 eV": 15, "1.5 eV": 15, "2 eV": 11, "3 eV": 17, "5 eV": 10}, "colour_CIELAB": {"L*": 71, "a*": -1, "b*": -7, "C*": 7}, "sunlight_absorbed_by_an_opaque_piece_percent": 51, "daylight_through_a_10_nm_film_percent": 32, "width_of_hyperbolic_range_eV": 0.0, "absorption_of_a_small_sphere_in_water_um2_per_um3": {"400 to 700 nm": 11, "700 to 1350 nm": 7.5}, "mean_interband_ε2_from_800_to_2500_nm": 23}, "structure": {"cell": {"a": 7.446, "c": 3.827}, "sites": [["Tm", "3f", 0.4037, 0, 0], ["Ir", "1a", 0, 0, 0], ["Ir", "2d", "1/3", "2/3", 0.5], ["Sn", "3g", 0.737, 0, 0.5]], "relaxed_in": "r²SCAN", "starting_structure": "a calculated one from the Materials Project"}, "ground_state": {"method": "r²SCAN", "program": "our DFT code", "energy_above_hull_meV_per_atom": 0, "magnetic_order_without_4f_moments": "none"}, "notes_on_the_results": {"notes": ["The free electrons' plasma energy is 3.72 eV (3.0 across c and 4.9 along c). The plasmon is given for light polarised along c, where the crystal conducts best. That polarisation's ε₁ first rises through zero at 1.51 eV, but with an ε₂ of 14 that is too damped to count as a plasmon. The lowest zero that is sharp, or has little loss, is the plasmon at 15.95 eV.", "Up to 8 eV, the mean ε₂ of the transitions between bands has a local peak of 19 at 2.7 eV. For light polarised along c, the ε₂ of the transitions between bands is already over 1 at 0.3 eV, the lowest energy that is looked at, so no onset is given. A clear window, in which it stays under 1 just above the plasmon, is looked for only where the plasmon lies under 5 eV.", "At 633 nm, depending on the polarisation, it reflects 35% across c and 43% along c, a contrast of 7 points by the unrounded values.", "Between 0.5 and 5 eV, a small sphere of it in water absorbs with its most prominent peak at 1.86 eV, where its cross-section for each volume is 12 μm² per μm³ and ε is 3.8 + 12i for the polarisation that absorbs most. By 5 eV that cross-section has risen further, to 47. The sphere's plasmon needs ε₁ near −3.5 and a small ε₂.", "From 3.20 eV to 3.91 eV, ε₁ is negative for one polarisation and positive for another, and that is the widest of several such stretches. But to count as hyperbolic it has to be larger in size than ε₂ in both, and no such range is 0.05 eV wide. Within that stretch it comes nearest at 3.72 eV, where ε is 2.7 + 15i across c and −2.0 + 11i along c.", "The remaining notes are on the crystal's structure and ground state.", "Learned potentials relaxed some other structures of this formula and put them higher, and DFT didn't calculate them, so one may still be lower."]}, "run_times": {"this_property": ["Our DFT code, r²SCAN single point with independent-particle optics (9 atoms, 396 k-points, 83 empty bands): 20 min on 4 vCPUs (AMD EPYC)."]}}